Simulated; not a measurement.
{"film": "amorphous Ga–Zn oxide (Ga:Zn = 1:1)", "defect": "one added H", "method": "Plane-wave PAW DFT in VASP 6.6.1, with the potentials In_d, Ga_d_GW, Zn, O and H, at 450 eV, in a periodic amorphous cell of about 72 metal atoms, made self-consistent at the one k-point (¼, ¼, ¼). Each run begins with a rough one in PBEsol, which in a charged cell gives a BRMIX warning, as it starts from neutral atoms. Every run is a single point at a structure that r²SCAN relaxed in our DFT code, in a cell that a learned potential had quenched. A defect's structure is a minimum from a search about one site. It needn't be the lowest there, nor its charge the stable one. The cell has one defect for about 100 O, and a uniform background cancels any charge. Its O are matched to the perfect film's by the least movement, which also names any vacant site, and a distance from the defect is from the nearest of that site and its H. r²SCAN and LAK are meta-GGAs, and HSE06 is a screened hybrid. A shift is a core electron's binding energy, as XPS sees it, less its element's mean in the perfect cell. An initial-state shift has no hole, and is that of the depth of r²SCAN's 1s level, for the metals too. A shift with the hole comes from the cost in total energy of taking an electron from one atom's O 1s, In 3d, Ga 2p or Zn 2p shell and out of the cell, while the valence electrons relax, without spin, and the atoms and the other core electrons are held. That cost less the 1s level's depth is set against its mean over eight O, or two atoms of that metal, drawn at random from the perfect cell, and the difference is added to the initial-state shift. A defect's cell is aligned with the perfect one on the levels of the half of the atoms that lie furthest from the defect. The atoms described are any hydroxyl's O, the nearest metal to any H on metal and, where electrons are trapped, the nearby metal or pair of metals whose spheres gain most s electrons in r²SCAN. Beside an H, those must also match the metals that hold the electrons in our DFT code. If that leaves no O or no metal, the most changed one is added, which is that within 4 Å whose 1s level the defect moves most, up or down. In, Ga and Zn count as bonded to O within 2.65, 2.35 and 2.5 Å, and to H within 2.45, 2.2 and 2.25, and H to O within 1.3.", "film's_making": "The film is modelled by 8 cubic, periodic and stoichiometric cells of 162 atoms, with no surface and no hydrogen of their own. A learned potential cooled each from a melt, at 10 K/ps from 1,900 to 700 K, at no pressure. r²SCAN relaxed the cells to zero pressure, though a cube keeps a shear stress of about 1 GPa, and aged them: it put a vacancy (neutral, and +2) or a proton at each O, or a hydride beside each metal atom, relaxed, undid that and relaxed again, and kept any form that was over 0.04 eV lower with no O–O or metal–metal bond. A wider search can still find lower ones. A sputtered or ALD film isn't made so, and its structure may differ.", "known_errors": "An initial-state shift can have the wrong sign beside a defect: in our first 450 or so defects, r²SCAN's hole added 0.4 to 1.0 eV at a hydroxyl, and took 0.3 to 1.0 eV from a metal with trapped electrons, 0.2 ± 0.1 from a hydride's metal and 0.1 ± 0.2 from an O beside a vacancy. Beside a charged defect that was alone, with no free carriers, the shifts would be roughly 0.2 eV higher for each positive charge and lower for each negative one, which can be 100% of them, and that isn't added. The few drawn atoms leave the zero of the shifts with a hole unsure by about 0.04 eV, or 8% of a shift of 0.5 eV. In five defects' cells, a cutoff of 600 eV or four k-points moved r²SCAN's shifts by at most 0.01 eV, or 2% of their mean size. Between gases, such shifts were within about 5% of those of PySCF with all electrons, though each metal had only two or three gases. No larger cell was tried, and no second code has repeated a film.", "lab_check": "Against hydroxyls' measured O 1s shifts in eight crystalline hydroxides and oxyhydroxides, r²SCAN's were 14% (0.16 eV) off on average, mostly too small, which passes our bar of 25%. LAK's and HSE06's were 12% off. In amorphous InGaZnO₄, ZnGa₂O₄ and ZnAl₂O₄, seven separations of O 1s from a metal's line, less the same in that metal's own oxide, were 92% (0.23 eV) off in r²SCAN, which misses that bar, though the sources themselves scatter by 0.1 to 0.3 eV. The shifts of metal–metal bonds in GaSe and InSe had the right sign and were 33% too small, but are too few for a test. No shift at a vacancy or a hydride was checked.", "series": "XPS shifts: added H atoms in amorphous Ga–Zn oxide (Ga:Zn = 1:1)", "cell": {"name": "cell 1, site 138", "atoms_with_no_defect": "Ga36 Zn36 O90", "side_Å": 12.61, "film's_density_g/cm³": 5.17}, "charge": "−1", "hydrogen_is": "a hydroxyl", "atoms_within_4_Å_of_the_defect_or_described_below,_by_their_numbers_in_this_cell,_xyz_in_Å": "H 162: 0.00 0.00 0.00; O 87: 0.22 -0.19 -0.95; O 100: -0.70 -0.42 1.48; Zn 70: -1.17 1.15 -1.57; Ga 23: 1.60 -1.40 -0.82; O 129: -0.29 2.37 -0.36; Ga 13: -0.83 -2.14 1.04; O 138: 0.80 -2.80 0.18; O 76: -2.82 0.42 -0.84; O 123: 2.98 -0.87 0.22; Ga 21: -0.40 0.11 3.20; O 117: -1.89 -2.62 -0.33; Zn 53: -0.52 2.87 1.50; Ga 16: 1.09 3.01 -1.31; O 91: 0.32 1.80 2.98; Ga 18: -3.04 -1.42 -1.10; O 109: 2.54 2.25 1.16; Zn 56: -3.25 1.41 0.71; Ga 27: 3.53 0.66 1.05; O 126: 1.98 -2.21 -2.40; O 94: 2.55 2.14 -2.08; Zn 63: -0.19 -3.75 -1.25; Ga 14: 0.74 -2.08 -3.80; Zn 42: -0.13 0.05 -4.20", "about_this_form": ["In r²SCAN this form's highest filled level lies over the conduction edge or within 0.3 eV of it, so in a larger cell the band may take its electrons.", "Its H is bonded as at charge +1, and metals nearby trap the two further electrons. Except in Ga-rich films with no In, such forms nearly always lie over their site's form at +1 in HSE06, even with the Fermi level at the conduction edge.", "The film doesn't go back once this defect is undone, so its changes include a lasting rearrangement."], "atoms": [{"line": "O 1s of atom 87", "is": "a hydroxyl's O", "neighbours_(and_how_many_O_each_metal_has)": "Ga at 1.83 Å (4 O), Zn at 2.03 Å (4 O); H at 0.997 Å", "from_the_defect_Å": 1.0, "in_the_perfect_film": "Ga at 1.81 Å (4 O), Zn at 1.89 Å (4 O), Zn at 1.95 Å (4 O)", "moved_from_there_Å": 0.63, "initial-state_shift_in_r²SCAN_eV": -0.01, "of_which_the_change_from_the_perfect_film_eV": 0.35, "shift_with_the_hole_eV": {"r²SCAN": 0.63, "LAK": 0.74, "HSE06": 0.62}}, {"line": "Ga 2p of atom 14", "is": "a metal with a share of the trapped electrons", "neighbours": "O at 1.88, 1.90 and 1.98 Å; nearest metal Zn at 2.33 Å", "from_the_defect_Å": 4.4, "in_the_perfect_film": "O at 1.85, 1.87, 1.90 and 1.94 Å; nearest metal Zn at 2.83 Å", "moved_from_there_Å": 0.44, "s_electrons_gained_in_r²SCAN": 0.15, "initial-state_shift_in_r²SCAN_eV": -0.43, "of_which_the_change_from_the_perfect_film_eV": -1.0, "shift_with_the_hole_eV": {"r²SCAN": -0.91, "LAK": -0.96, "HSE06": -1.0}}, {"line": "Zn 2p of atom 42", "is": "a metal with a share of the trapped electrons", "neighbours": "O at 1.98, 2.00 and 2.00 Å; nearest metal Ga at 2.33 Å", "from_the_defect_Å": 4.2, "in_the_perfect_film": "O at 1.89, 1.89, 1.95 and 2.46 Å; nearest metal Zn at 3.10 Å", "moved_from_there_Å": 1.29, "s_electrons_gained_in_r²SCAN": 0.1, "initial-state_shift_in_r²SCAN_eV": 0.17, "of_which_the_change_from_the_perfect_film_eV": -0.13, "shift_with_the_hole_eV": {"r²SCAN": -0.58, "LAK": -0.64, "HSE06": -0.71}}], "other_atoms_within_4_Å": {"columns": "the atom (and its neighbours), its distance from the defect in Å, its initial-state shift in r²SCAN, and the change in that from the perfect film, in eV", "rows": ["O 100 (Ga2, was Ga2Zn) 1.69 -0.73 -0.78", "Zn 70 (4 O) 2.27 -0.01 0.73", "Ga 23 (4 O) 2.27 -0.17 -0.19", "O 129 (GaZn2) 2.41 -0.84 0.19", "Ga 13 (4 O) 2.52 -0.32 -0.35", "O 138 (Ga2Zn2) 2.91 0.18 -0.20", "O 76 (GaZn2) 2.97 -0.13 0.28", "O 123 (Ga2Zn) 3.12 -0.15 -0.10", "Ga 21 (4 O) 3.22 -0.59 -0.44", "O 117 (Ga2Zn) 3.25 -0.35 -0.13", "Zn 53 (4 O) 3.28 -1.08 0.06", "Ga 16 (4 O) 3.46 -0.32 -0.01", "O 91 (Ga2Zn) 3.49 -0.55 -0.05", "Ga 18 (4 O) 3.53 -0.23 0.09", "O 109 (Ga2Zn) 3.58 -0.24 0.11", "Zn 56 (4 O) 3.61 0.08 0.21", "Ga 27 (4 O) 3.74 -0.09 0.01", "O 126 (Ga2Zn) 3.82 -0.29 -0.37", "O 94 (Ga2Zn) 3.92 -0.24 0.04", "Zn 63 (4 O) 3.96 0.07 -0.23"]}, "initial-state_shifts_in_r²SCAN_of_the_cell's_89_O_other_than_a_hydroxyl's": {"mean_change_from_the_perfect_film_of_the_10_within_4_Å_eV": -0.1, "greatest_eV": {"here": 0.77, "at_the_same_sites_in_the_perfect_film": 0.81}, "number_over_+0.8_eV": {"here": 0, "at_the_same_sites_in_the_perfect_film": 1}}, "rough_addition_to_the_shifts_beside_the_defect_if_it_were_alone,_with_no_background_or_free_carriers,_as_a_point_charge_in_the_film's_calculated_static_permittivity_eV": -0.25, "mean_seconds_for_one_hole_on_16_vCPUs,_with_the_last_two_starting_from_r²SCAN's_orbitals": {"the start in PBEsol": 233, "r²SCAN": 318, "LAK": 317, "HSE06": 2761}, "run_times": ["r²SCAN ground state, with core levels and field gradients, in VASP, 2 runs (162 to 163 atoms): 666 to 800 s each on 16 vCPUs (AMD EPYC).", "single points with a core hole in r²SCAN, then LAK, then HSE06, in VASP, 3 runs (163 atoms): 2,512 to 4,408 s each on 16 vCPUs (AMD EPYC, Intel Xeon).", "LAK ground state, with core levels and field gradients, in VASP (163 atoms): 500 s on 16 vCPUs (AMD EPYC).", "HSE06 ground state, with core levels and field gradients, in VASP (163 atoms): 3,059 s on 16 vCPUs (AMD EPYC)."]}